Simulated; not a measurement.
{"material": "amorphous BaO on Si", "family": "amorphous insulators on silicon, germanium and other cubic channels", "design": {"channel": "Si", "host": "Ba", "guest": null, "share": 0.3, "nitrogen": 0}, "what": "one periodic stack of amorphous BaO and Si(001), with two interfaces", "formula": "Ba49O65Si88", "method": "A stack is periodic, with two abrupt interfaces on Si(001), and has no native oxide, interlayer, hydrogen or fixed charge. The insulator has just enough extra anions to take the electrons of the faces' cut bonds. The insulator was melted and quenched between the faces by the learned potential PET-MAD, with every mass set to 25 u, under restraints that keep the channel whole, its back bonds free of anions, the anions apart and the film unpolarised. Then r²SCAN relaxed it for up to about eight steps at one k-point, with the channel's inner planes held, and lined up the two sides by the potentials at their atoms. The insulator's edges are medians over 6 cells of the glass alone, which PET-MAD quenched and r²SCAN relaxed. They are from PBE0 with 1/ε∞ of exact exchange, in one snapshot of PET-MAD's zero-point and 300 K vibrations. The channel's edges are HSE06's at r²SCAN's lattice, with the valence edge raised as spin–orbit coupling raises r²SCAN's. The code is our DFT code, but for the channel's lattice and spin–orbit shift and the glass's ε∞, which are VASP's.", "check_against_measurements": {"summary": "This method failed its check, against internal photoemission from one group on 12 channels and photoemission from seven groups on silicon. Between channels, a change in the insulator's conduction edge over the channel's valence edge was 0.68 eV off (root mean square), where 0.5 was allowed and predicting no change gives 0.70. A change of insulator was 0.69 eV off for electrons, against 0.64, and 0.87 for holes, against 0.92. Without silica, both were about twice as far off as predicting no change. Against internal photoemission, the conduction edges of insulators other than silica lay 0.5 eV too low on silicon, on average, and 0.5 eV too high on germanium. Barriers for holes were 0.7 eV too high on average, and Al₂O₃'s and HfO₂'s on silicon 0.9 to 2.3 eV too high. Nine of the alloy channels weren't compared, SiGe among them. The channel's gap, which the barrier for electrons subtracts, is unchecked, as are the density, the permittivity and the bonds.", "properties": {}}, "caveats": ["The potential feels no long-range field, and it sets where the ions near the interface end up, and so the interface's dipole. Melting eight pairs again in r²SCAN moved their mean barriers by up to 0.7 eV, and the standard errors leave that out.", "A stack has a gap if r²SCAN gives it over 0.3 eV at its one k-point. The others are averaged in, and the mean is unsound if they are the majority.", "By our own rule, a cell is partly crystallised if its cations' strongest Bragg peak is over half a perfect crystal's. Glassy ones have 0.15 to 0.4 of it, and some lie between.", "The hybrid's gaps of these glasses can miss those of real films by about 2 eV either way. Silica's is 9.9 eV against a measured 8.9 (Afanas'ev and Stesmans, 2000)."], "this_stack": {"electron_barrier_ev": 0.318, "hole_barrier_ev": 2.261, "r2scan_gap_at_one_k_point_ev": 0.741}, "mean_of_all_stacks": {"electron_barrier_ev": null, "hole_barrier_ev": null, "percent_with_a_gap": 40.0}, "partly_crystallised": false, "strongest_bragg_peak_of_the_cations": 0.254, "mean_atom_of_the_channel_faces": {"bonds_to_insulator_anions": 2.0, "bonds_to_insulator_cations": 0.0, "bonds_along_the_face": 0.0, "share_with_under_four_bonds": 0.0}, "largest_force_left_ev_angstrom": 0.283, "quench_ps": 13.8, "structure_from_learned_potential": {"lattice_angstrom": [[10.88, 0.0, 0.0], [0.0, 10.88, 0.0], [0.0, 0.0, 38.62]], "sites_fractional": [["Si", 0.0257, 0.022, 0.3514], ["Si", 0.2333, 0.232, 0.3525], ["Si", 0.9839, 0.4767, 0.3524], ["Si", 0.2757, 0.7727, 0.3534], ["Si", 0.483, 0.9819, 0.3546], ["Si", 0.7682, 0.2703, 0.3516], ["Si", 0.5248, 0.5196, 0.3534], ["Si", 0.728, 0.7334, 0.3518], ["Si", 0.1284, 0.3752, 0.3171], ["Si", 0.3778, 0.1244, 0.3184], ["Si", 0.131, 0.8759, 0.3174], ["Si", 0.3785, 0.6258, 0.3185], ["Si", 0.6261, 0.3769, 0.317], ["Si", 0.8758, 0.1242, 0.3175], ["Si", 0.6226, 0.8765, 0.3174], ["Si", 0.8775, 0.6261, 0.3184], ["Si", 0.0003, 0.2507, 0.2818], ["Si", 0.2529, 0.002, 0.2817], ["Si", 0.0018, 0.7515, 0.2827], ["Si", 0.2523, 0.5023, 0.2826], ["Si", 0.5, 0.2504, 0.2826], ["Si", 0.75, 0.0, 0.2824], ["Si", 0.5, 0.7503, 0.2817], ["Si", 0.7521, 0.5021, 0.2818], ["Si", 0.125, 0.125, 0.2465], ["Si", 0.375, 0.375, 0.2465], ["Si", 0.125, 0.625, 0.2465], ["Si", 0.375, 0.875, 0.2465], ["Si", 0.625, 0.125, 0.2465], ["Si", 0.875, 0.375, 0.2465], ["Si", 0.625, 0.625, 0.2465], ["Si", 0.875, 0.875, 0.2465], ["Si", 0.0, 0.0, 0.2113], ["Si", 0.25, 0.25, 0.2113], ["Si", 0.0, 0.5, 0.2113], ["Si", 0.25, 0.75, 0.2113], ["Si", 0.5, 0.0, 0.2113], ["Si", 0.75, 0.25, 0.2113], ["Si", 0.5, 0.5, 0.2113], ["Si", 0.75, 0.75, 0.2113], ["Si", 0.125, 0.375, 0.1761], ["Si", 0.375, 0.125, 0.1761], ["Si", 0.125, 0.875, 0.1761], ["Si", 0.375, 0.625, 0.1761], ["Si", 0.625, 0.375, 0.1761], ["Si", 0.875, 0.125, 0.1761], ["Si", 0.625, 0.875, 0.1761], ["Si", 0.875, 0.625, 0.1761], ["Si", 0.0, 0.25, 0.1409], ["Si", 0.25, 0.0, 0.1409], ["Si", 0.0, 0.75, 0.1409], ["Si", 0.25, 0.5, 0.1409], ["Si", 0.5, 0.25, 0.1409], ["Si", 0.75, 0.0, 0.1409], ["Si", 0.5, 0.75, 0.1409], ["Si", 0.75, 0.5, 0.1409], ["Si", 0.125, 0.125, 0.1056], ["Si", 0.375, 0.375, 0.1056], ["Si", 0.125, 0.625, 0.1056], ["Si", 0.375, 0.875, 0.1056], ["Si", 0.625, 0.125, 0.1056], ["Si", 0.875, 0.375, 0.1056], ["Si", 0.625, 0.625, 0.1056], ["Si", 0.875, 0.875, 0.1056], ["Si", 0.9991, 0.0016, 0.0695], ["Si", 0.2485, 0.2506, 0.0698], ["Si", 0.0001, 0.5, 0.0703], ["Si", 0.2513, 0.7491, 0.07], ["Si", 0.5006, 0.9979, 0.0706], ["Si", 0.7485, 0.2522, 0.0697], ["Si", 0.5004, 0.5005, 0.069], ["Si", 0.7491, 0.7498, 0.0693], ["Si", 0.1243, 0.3756, 0.0341], ["Si", 0.3734, 0.122, 0.0359], ["Si", 0.1273, 0.8775, 0.0348], ["Si", 0.3753, 0.6238, 0.0331], ["Si", 0.6242, 0.3772, 0.0326], ["Si", 0.8755, 0.1288, 0.034], ["Si", 0.6216, 0.8719, 0.0335], ["Si", 0.8749, 0.6242, 0.0342], ["Si", 0.9817, 0.2731, 0.998], ["Si", 0.2709, 0.9823, 0.9991], ["Si", 0.0216, 0.733, 0.0009], ["Si", 0.23, 0.517, 0.9981], ["Si", 0.5106, 0.2278, 0.0003], ["Si", 0.7265, 0.0226, 0.0009], ["Si", 0.4768, 0.7674, 0.9966], ["Si", 0.7734, 0.4812, 0.997], ["Ba", 0.4636, 0.8577, 0.6515], ["Ba", 0.81, 0.4601, 0.8814], ["Ba", 0.2685, 0.2318, 0.5297], ["O", 0.4414, 0.729, 0.4915], ["Ba", 0.507, 0.4776, 0.9387], ["O", 0.7305, 0.5321, 0.9597], ["Ba", 0.6081, 0.7413, 0.4423], ["Ba", 0.2042, 0.5168, 0.5892], ["O", 0.532, 0.0299, 0.3912], ["O", 0.123, 0.1329, 0.3616], ["O", 0.0921, 0.8823, 0.61], ["O", 0.3139, 0.2792, 0.8604], ["Ba", 0.0033, 0.0581, 0.5739], ["O", 0.9493, 0.7901, 0.7023], ["Ba", 0.8103, 0.6145, 0.6865], ["O", 0.2539, 0.3913, 0.4763], ["O", 0.4978, 0.9947, 0.8795], ["Ba", 0.9895, 0.1951, 0.8503], ["Ba", 0.0864, 0.9093, 0.7429], ["O", 0.0276, 0.5158, 0.3908], ["O", 0.8405, 0.0332, 0.88], ["O", 0.6303, 0.6236, 0.3637], ["Ba", 0.818, 0.9565, 0.6756], ["Ba", 0.6315, 0.136, 0.9196], ["O", 0.8039, 0.6443, 0.4668], ["O", 0.6764, 0.9249, 0.4742], ["Ba", 0.3954, 0.2362, 0.6171], ["Ba", 0.1342, 0.7316, 0.66], ["O", 0.8756, 0.3739, 0.3605], ["O", 0.9563, 0.5598, 0.6394], ["O", 0.6113, 0.3628, 0.4705], ["Ba", 0.7519, 0.7584, 0.9395], ["Ba", 0.7796, 0.4541, 0.426], ["O", 0.2284, 0.0072, 0.5218], ["O", 0.6208, 0.1273, 0.9914], ["O", 0.9198, 0.3474, 0.4667], ["Ba", 0.5936, 0.851, 0.5344], ["Ba", 0.767, 0.1813, 0.4947], ["O", 0.615, 0.3474, 0.8925], ["O", 0.1526, 0.2706, 0.5865], ["O", 0.2666, 0.4728, 0.9595], ["Ba", 0.0747, 0.5916, 0.9223], ["O", 0.2271, 0.0296, 0.9618], ["O", 0.9996, 0.1093, 0.7133], ["O", 0.1901, 0.7194, 0.881], ["O", 0.6731, 0.6481, 0.5591], ["O", 0.7184, 0.2359, 0.3898], ["Ba", 0.3291, 0.8729, 0.9147], ["Ba", 0.9991, 0.7483, 0.4092], ["O", 0.0852, 0.0565, 0.7981], ["Ba", 0.2069, 0.4653, 0.841], ["O", 0.0426, 0.4029, 0.8824], ["Ba", 0.8251, 0.1604, 0.7688], ["Ba", 0.2571, 0.5018, 0.4129], ["Ba", 0.8356, 0.2719, 0.682], ["O", 0.372, 0.8739, 0.9883], ["O", 0.4498, 0.0063, 0.5998], ["Ba", 0.1525, 0.0871, 0.6631], ["Ba", 0.8675, 0.7311, 0.5928], ["O", 0.9313, 0.0522, 0.4641], ["Ba", 0.3045, 0.0742, 0.8376], ["Ba", 0.688, 0.1274, 0.5943], ["O", 0.332, 0.2276, 0.6784], ["Ba", 0.0595, 0.5268, 0.4906], ["O", 0.8068, 0.9431, 0.5564], ["Ba", 0.7654, 0.013, 0.4132], ["Ba", 0.7691, 0.4929, 0.5202], ["O", 0.7866, 0.3319, 0.8196], ["Ba", 0.6859, 0.9097, 0.8489], ["Ba", 0.523, 0.3082, 0.7054], ["O", 0.9947, 0.5533, 0.5534], ["O", 0.6771, 0.1181, 0.7132], ["Ba", 0.1819, 0.233, 0.7553], ["O", 0.3798, 0.8759, 0.3634], ["O", 0.3515, 0.6847, 0.6182], ["O", 0.7686, 0.9803, 0.9628], ["O", 0.1258, 0.6266, 0.9909], ["O", 0.5166, 0.7212, 0.9585], ["O", 0.2764, 0.2793, 0.3901], ["Ba", 0.9369, 0.3714, 0.5971], ["O", 0.8772, 0.3768, 0.9882], ["O", 0.3984, 0.422, 0.5656], ["Ba", 0.2787, 0.8709, 0.4682], ["O", 0.2481, 0.9024, 0.6945], ["O", 0.102, 0.7387, 0.4678], ["O", 0.7703, 0.7891, 0.3885], ["O", 0.408, 0.1953, 0.7728], ["Ba", 0.446, 0.4963, 0.5031], ["Ba", 0.9026, 0.8546, 0.4954], ["O", 0.9757, 0.7787, 0.9632], ["O", 0.1496, 0.025, 0.8856], ["Ba", 0.2823, 0.8687, 0.5722], ["O", 0.8488, 0.6998, 0.881], ["O", 0.9813, 0.9745, 0.3884], ["O", 0.6071, 0.3334, 0.6426], ["O", 0.2265, 0.7228, 0.3899], ["O", 0.7889, 0.2738, 0.5543], ["O", 0.6551, 0.0468, 0.7979], ["Ba", 0.2393, 0.2458, 0.9267], ["Ba", 0.5081, 0.0185, 0.7503], ["O", 0.0344, 0.2249, 0.962], ["Ba", 0.9931, 0.0111, 0.9392], ["Ba", 0.5518, 0.5482, 0.607], ["Ba", 0.0616, 0.2012, 0.4372], ["O", 0.0777, 0.3824, 0.7923], ["O", 0.6853, 0.7724, 0.6495], ["Ba", 0.0259, 0.8537, 0.8558], ["Ba", 0.883, 0.4902, 0.7838], ["Ba", 0.4977, 0.2509, 0.4182], ["O", 0.4597, 0.2633, 0.9624], ["Ba", 0.5628, 0.2605, 0.8305], ["O", 0.8859, 0.1294, 0.6284], ["O", 0.4816, 0.4694, 0.3907], ["O", 0.7896, 0.4167, 0.73]]}, "structure_after_r2scan": {"lattice_angstrom": [[10.88, 0.0, 0.0], [0.0, 10.88, 0.0], [0.0, 0.0, 38.62]], "sites_fractional": [["Si", 0.0267, 0.0228, 0.3503], ["Si", 0.2321, 0.2334, 0.3516], ["Si", 0.9855, 0.4725, 0.3528], ["Si", 0.2785, 0.77, 0.3527], ["Si", 0.4848, 0.979, 0.3529], ["Si", 0.7679, 0.273, 0.3522], ["Si", 0.5236, 0.5177, 0.3529], ["Si", 0.728, 0.7306, 0.3518], ["Si", 0.1269, 0.3742, 0.3163], ["Si", 0.379, 0.1253, 0.3186], ["Si", 0.1316, 0.8746, 0.3174], ["Si", 0.3776, 0.6228, 0.318], ["Si", 0.6274, 0.3773, 0.3169], ["Si", 0.874, 0.1247, 0.3178], ["Si", 0.6253, 0.8743, 0.3168], ["Si", 0.8785, 0.6236, 0.319], ["Si", 0.9989, 0.2496, 0.2815], ["Si", 0.2533, 0.0021, 0.2818], ["Si", 0.0015, 0.7505, 0.2827], ["Si", 0.2512, 0.5012, 0.282], ["Si", 0.5009, 0.2505, 0.2823], ["Si", 0.7504, 0.0001, 0.282], ["Si", 0.4999, 0.749, 0.2815], ["Si", 0.7525, 0.5023, 0.2817], ["Si", 0.125, 0.125, 0.2465], ["Si", 0.375, 0.375, 0.2465], ["Si", 0.125, 0.625, 0.2465], ["Si", 0.375, 0.875, 0.2465], ["Si", 0.625, 0.125, 0.2465], ["Si", 0.875, 0.375, 0.2465], ["Si", 0.625, 0.625, 0.2465], ["Si", 0.875, 0.875, 0.2465], ["Si", 0.0, 0.0, 0.2113], ["Si", 0.25, 0.25, 0.2113], ["Si", 0.0, 0.5, 0.2113], ["Si", 0.25, 0.75, 0.2113], ["Si", 0.5, 0.0, 0.2113], ["Si", 0.75, 0.25, 0.2113], ["Si", 0.5, 0.5, 0.2113], ["Si", 0.75, 0.75, 0.2113], ["Si", 0.125, 0.375, 0.1761], ["Si", 0.375, 0.125, 0.1761], ["Si", 0.125, 0.875, 0.1761], ["Si", 0.375, 0.625, 0.1761], ["Si", 0.625, 0.375, 0.1761], ["Si", 0.875, 0.125, 0.1761], ["Si", 0.625, 0.875, 0.1761], ["Si", 0.875, 0.625, 0.1761], ["Si", 0.0, 0.25, 0.1409], ["Si", 0.25, 0.0, 0.1409], ["Si", 0.0, 0.75, 0.1409], ["Si", 0.25, 0.5, 0.1409], ["Si", 0.5, 0.25, 0.1409], ["Si", 0.75, 0.0, 0.1409], ["Si", 0.5, 0.75, 0.1409], ["Si", 0.75, 0.5, 0.1409], ["Si", 0.125, 0.125, 0.1056], ["Si", 0.375, 0.375, 0.1056], ["Si", 0.125, 0.625, 0.1056], ["Si", 0.375, 0.875, 0.1056], ["Si", 0.625, 0.125, 0.1056], ["Si", 0.875, 0.375, 0.1056], ["Si", 0.625, 0.625, 0.1056], ["Si", 0.875, 0.875, 0.1056], ["Si", 0.9994, 0.0013, 0.0699], ["Si", 0.2488, 0.2504, 0.0703], ["Si", 0.0003, 0.5001, 0.0705], ["Si", 0.2509, 0.7489, 0.0701], ["Si", 0.5005, 0.9977, 0.0708], ["Si", 0.7491, 0.2517, 0.07], ["Si", 0.5013, 0.4998, 0.0695], ["Si", 0.7499, 0.749, 0.0697], ["Si", 0.125, 0.3751, 0.0349], ["Si", 0.3731, 0.1226, 0.0364], ["Si", 0.1259, 0.877, 0.0351], ["Si", 0.3763, 0.623, 0.0339], ["Si", 0.6252, 0.377, 0.0332], ["Si", 0.8766, 0.1283, 0.0346], ["Si", 0.6223, 0.8709, 0.0344], ["Si", 0.8751, 0.6241, 0.0345], ["Si", 0.9829, 0.2732, 0.999], ["Si", 0.2716, 0.9812, 0.0004], ["Si", 0.0221, 0.7314, 0.0009], ["Si", 0.2312, 0.5163, 0.9995], ["Si", 0.5128, 0.2269, 0.0014], ["Si", 0.7274, 0.0211, 0.0024], ["Si", 0.4778, 0.7669, 0.998], ["Si", 0.7743, 0.4804, 0.9978], ["Ba", 0.4431, 0.8479, 0.6574], ["Ba", 0.806, 0.4655, 0.8803], ["Ba", 0.2435, 0.2248, 0.53], ["O", 0.4049, 0.7209, 0.4855], ["Ba", 0.5061, 0.4774, 0.9398], ["O", 0.7299, 0.5317, 0.9605], ["Ba", 0.5601, 0.7716, 0.4328], ["Ba", 0.1801, 0.4986, 0.5901], ["O", 0.534, 0.0204, 0.3905], ["O", 0.1239, 0.1328, 0.3609], ["O", 0.0827, 0.8705, 0.6116], ["O", 0.3177, 0.2786, 0.8611], ["Ba", 0.9932, 0.0345, 0.5713], ["O", 0.9319, 0.7569, 0.7058], ["Ba", 0.7932, 0.5886, 0.6869], ["O", 0.235, 0.383, 0.4762], ["O", 0.4971, 0.9913, 0.8823], ["Ba", 0.9797, 0.1926, 0.849], ["Ba", 0.0736, 0.8785, 0.7453], ["O", 0.0379, 0.5114, 0.3905], ["O", 0.8378, 0.0354, 0.8825], ["O", 0.6257, 0.625, 0.3637], ["Ba", 0.802, 0.9339, 0.6798], ["Ba", 0.6363, 0.1346, 0.921], ["O", 0.7208, 0.6509, 0.4748], ["O", 0.6566, 0.9397, 0.4682], ["Ba", 0.3738, 0.2244, 0.6198], ["Ba", 0.1157, 0.7126, 0.66], ["O", 0.8779, 0.3713, 0.3633], ["O", 0.933, 0.5398, 0.6377], ["O", 0.5893, 0.349, 0.4692], ["Ba", 0.7497, 0.758, 0.9402], ["Ba", 0.7393, 0.4717, 0.4276], ["O", 0.1972, 0.9931, 0.5279], ["O", 0.622, 0.1255, 0.9925], ["O", 0.8942, 0.3687, 0.4661], ["Ba", 0.5952, 0.795, 0.5229], ["Ba", 0.7445, 0.1721, 0.491], ["O", 0.6149, 0.3474, 0.8926], ["O", 0.1305, 0.2516, 0.5871], ["O", 0.2672, 0.4711, 0.9606], ["Ba", 0.0779, 0.5793, 0.9239], ["O", 0.228, 0.0272, 0.9628], ["O", 0.9775, 0.0637, 0.718], ["O", 0.1906, 0.7058, 0.8813], ["O", 0.6566, 0.6171, 0.5623], ["O", 0.7119, 0.2392, 0.3899], ["Ba", 0.3302, 0.8661, 0.9165], ["Ba", 0.0043, 0.7464, 0.4015], ["O", 0.0923, 0.0258, 0.802], ["Ba", 0.2029, 0.4567, 0.841], ["O", 0.038, 0.3996, 0.8815], ["Ba", 0.8085, 0.1584, 0.7632], ["Ba", 0.2622, 0.5028, 0.4139], ["Ba", 0.7592, 0.2582, 0.6751], ["O", 0.3734, 0.8736, 0.9898], ["O", 0.4368, 0.9995, 0.6061], ["Ba", 0.1163, 0.067, 0.6639], ["Ba", 0.8546, 0.703, 0.5911], ["O", 0.9241, 0.0656, 0.4619], ["Ba", 0.3045, 0.0695, 0.8397], ["Ba", 0.676, 0.0671, 0.5885], ["O", 0.2871, 0.2164, 0.6807], ["Ba", 0.05, 0.5217, 0.4902], ["O", 0.7973, 0.9073, 0.5529], ["Ba", 0.7664, 0.0155, 0.4092], ["Ba", 0.7535, 0.4696, 0.5208], ["O", 0.7848, 0.3323, 0.8208], ["Ba", 0.688, 0.9045, 0.8518], ["Ba", 0.4652, 0.2902, 0.7117], ["O", 0.9767, 0.5299, 0.5532], ["O", 0.6418, 0.0976, 0.7125], ["Ba", 0.1617, 0.1977, 0.7561], ["O", 0.3834, 0.8723, 0.3623], ["O", 0.3258, 0.6716, 0.6216], ["O", 0.77, 0.9771, 0.9644], ["O", 0.128, 0.6261, 0.9919], ["O", 0.5166, 0.721, 0.9596], ["O", 0.2711, 0.2829, 0.3896], ["Ba", 0.914, 0.3423, 0.5968], ["O", 0.8786, 0.3766, 0.9886], ["O", 0.37, 0.4087, 0.5643], ["Ba", 0.2382, 0.8731, 0.4713], ["O", 0.2281, 0.8795, 0.6957], ["O", 0.0655, 0.7354, 0.4645], ["O", 0.7685, 0.7832, 0.3894], ["O", 0.3952, 0.1809, 0.7704], ["Ba", 0.4314, 0.486, 0.5013], ["Ba", 0.8763, 0.8559, 0.4885], ["O", 0.9772, 0.7736, 0.9626], ["O", 0.1527, 0.0177, 0.8873], ["Ba", 0.2807, 0.8585, 0.5765], ["O", 0.8272, 0.7075, 0.8779], ["O", 0.9831, 0.9751, 0.3877], ["O", 0.5607, 0.3389, 0.6493], ["O", 0.2356, 0.7218, 0.3903], ["O", 0.7723, 0.238, 0.5539], ["O", 0.6495, 0.0396, 0.7991], ["Ba", 0.2442, 0.2397, 0.9281], ["Ba", 0.5003, 0.9955, 0.7547], ["O", 0.0381, 0.225, 0.9631], ["Ba", 0.9933, 0.0112, 0.9405], ["Ba", 0.5233, 0.5377, 0.6104], ["Ba", 0.0347, 0.228, 0.4313], ["O", 0.0717, 0.3595, 0.7926], ["O", 0.6603, 0.7535, 0.6562], ["Ba", 0.03, 0.8527, 0.8569], ["Ba", 0.8844, 0.4757, 0.7815], ["Ba", 0.4876, 0.2385, 0.4161], ["O", 0.4621, 0.2627, 0.9633], ["Ba", 0.5656, 0.2531, 0.8329], ["O", 0.8564, 0.1039, 0.6301], ["O", 0.4843, 0.4669, 0.3908], ["O", 0.7883, 0.3787, 0.7311]]}, "definitions": "The barrier for holes is the channel's valence edge less the insulator's, and that for electrons is the insulator's conduction edge less the channel's. By our own rule, the glass's valence edge passes over one filled level for every 20 anions, which in oxides usually puts it 0.2 to 0.7 eV under the highest, and with nitrogen can put it further. Its conduction edge passes over up to as many empty levels that are spread over fewer than ten atoms.", "notes_on_the_results": {"why_null": "Most of this design's stacks have no gap, so charge can cross their interfaces and pin the line-up. The mean barriers are left null, as are those of each stack with no gap."}, "run_times": ["r²SCAN and HSE06 on the channel's crystal in our DFT code (8 atoms): 26 s on 16 vCPUs (Intel Xeon).", "melt, quench and vibrations of the glass with PET-MAD, 6 runs (88 atoms): 935 to 1,506 s each on 4 vCPUs (AMD EPYC).", "r²SCAN relaxation of the glass in our DFT code, 6 runs (88 atoms): 201 to 2,735 s each on 16 vCPUs (AMD EPYC, Intel Xeon).", "levels of the glass in our DFT code, once with HSE06 and twice with dielectric-dependent PBE0, 6 runs (88 atoms): 299 to 526 s each on 16 vCPUs (AMD EPYC, Intel Xeon).", "melt and quench of the insulator on the channel with PET-MAD, 10 runs (202 atoms): 509 to 1,329 s each on 16 vCPUs (AMD EPYC, Intel Xeon).", "r²SCAN relaxation of the stack in our DFT code, 10 runs (202 atoms): 204 to 875 s each on 16 vCPUs (AMD EPYC, Intel Xeon)."]}